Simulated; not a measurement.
{"formula": "CaHfS3", "space_group": "Pnma", "property": "point defect", "of": {"defect": "interstitial H"}, "method": {"name": "r²SCAN supercell at one k-point, searched from several starting structures in PBEsol, corrected for its size, and set against HSE06's band edges", "program": "VASP 6.6.1, with our DFT code for the band edges and the permittivity, and pydefect 0.10.1 for the correction", "known_error": "Hydrogen's levels were 0.07 eV from measured ones on average in eight semiconductors; formation energies were 0.5 eV off for Schottky and Frenkel pairs, nearly all in halides, and a like calculation of neutral oxygen vacancies was 0.8 eV off."}, "notes": ["Charges from +1 to −1 were calculated, in a supercell of 60 atoms whose images lie 9.6 Å apart. There, at one mean-value k-point, away from Γ, VASP relaxed twelve defect structures with PBEsol, and then, with r²SCAN, the best at each charge that the defect held. A relaxation stops, often at its first step in the second functional, once it is predicted to gain under 4 meV more in the first or 8 meV in the second, and that gain is counted. One that runs out of steps may have up to 50 meV left. The size correction (after Kumagai and Oba) uses a static permittivity of 32 to 34 by axis.", "Only its likeliest places were calculated, so a lower one may have been missed. Only the nearest neighbours are listed, so longer bonds may be left out.", "The remaining notes are on the crystal's structure and ground state.", "The gap in r²SCAN is typically 20 to 30% too narrow, by our tests."], "values": {"host_band_gap_eV": 2.34, "stable_charges": [1, -1], "transition_levels": [{"charges": "+1/-1", "above_valence_band_eV": 2.01, "below_conduction_band_eV": 0.33}], "formation_energy_with_fermi_level_at_valence_band_top_eV": {"+1": -0.21, "-1": 3.81}, "formation_energy_with_fermi_level_in_mid_gap_eV": 0.96, "growth_for_these_energies": {"favours_the_defect": "most", "chemical_potentials_from_elements_at_0_K_eV": {"H": -0.71}, "in_equilibrium_with": ["H₂ gas at 1000 K and 1 bar"]}}, "structure": {"cell": {"a": 6.999, "b": 9.562, "c": 6.533}, "sites": [["Ca", "4c", 0.0908, 0.25, 0.4681], ["Hf", "4a", 0, 0, 0], ["S", "4c", 0.4672, 0.25, 0.622], ["S", "8d", 0.1911, 0.5616, 0.6841]], "relaxed_in": "r²SCAN", "starting_structure": "a calculated one from the Materials Project"}, "ground_state": {"method": "r²SCAN", "program": "our DFT code", "energy_above_hull_meV_per_atom": 30, "magnetic_order": "none"}, "notes_on_the_results": {"notes": ["Aligned by the mean electrostatic potential, HSE06's valence-band top lies 0.33 eV below r²SCAN's, and its conduction-band bottom 0.17 eV above r²SCAN's, whose gap is 1.85 eV with the supercell's settings. These values leave out spin–orbit coupling, which narrows the ground state's gap by 0.06 eV. Unless it is said below, a deep level stays put while those edges move, so its depth changes by that edge's shift.", "The level (+1/−1) takes more than one electron at once (negative U), and there the charge 0 lies 0.32 eV higher by a hydrogen-like estimate.", "At a charge of +1, it has 1 S at 1.34 Å. At a charge of −1, it has 1 Hf at 1.81 Å and 1 Ca at 2.08 Å.", "H₂ is taken as no richer than at 1000 K and 1 bar, and all else is at 0 K. Steam and hydrogen's other gaseous compounds are counted only as solids at 0 K, so in a crystal that hydrogen reduces easily the true formation energy is higher. With the Fermi level less than 0.21 eV above the valence-band top its energy is below zero, so it would form until it had pushed the Fermi level back."]}, "run_times": {"this_property": ["Our DFT code, r²SCAN single point (20 atoms, 24 k-points): 15 s on 4 vCPUs (AMD EPYC).", "Our DFT code, HSE06 single point with band energies (20 atoms, 24 k-points, bands at 4 k-points): 3.3 min on 16 vCPUs (AMD EPYC).", "Our DFT code, r²SCAN single point with band energies (20 atoms, 54 k-points, bands at 4 k-points): 21 s on 4 vCPUs (AMD EPYC).", "Our DFT code, r²SCAN DFPT Γ-point phonons, permittivity and Born charges with their ground state (20 atoms, 36 k-points, further k-points of its own for the field's response): 2.5 min on 16 vCPUs (AMD EPYC).", "pydefect, finite-size charge corrections, 13 runs: 2 to 3 s each on 4 vCPUs (AMD EPYC), summing to 34 s.", "Its runs, timed or not, include those on the perfect crystal, and any on an element, but not those behind its hull of competing phases."]}}